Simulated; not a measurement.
{"formula": "PbMoO4", "space_group": "I4_1/a", "property": "the electronic and static permittivities, Born charges and optical vibrations at Γ", "method": {"name": "the dielectric response, starting from the crystal as relaxed in HSEsol", "program": "our DFT code", "run_in": "HSEsol", "by_quantity": ["birefringence: HSEsol, of the electrons alone, at long wavelengths; in size", "refractive index: HSEsol, of the electrons alone, at long wavelengths"], "in_general": "Perturbation theory gives the electronic permittivity and, except in most magnets, the Born charges. Where it can't take the ground state's functional, another stands in. Harmonic vibrations give the ions' part. Against measurements, r²SCAN's electronic permittivity was typically 5% off (HSE06's 2%), at worst 31% high or 66% low, and the top frequency 3%. Across 120 crystals, r²SCAN's static permittivity was typically 4% off below 20, and 21% above. Our DFT code gives the electrons' response and force constants. A repeat uses VASP. Our own scripts take slopes where runs give only forces or Berry phases, impose symmetry and sum rules, find the modes, and apply Gonze and Lee's formulas.", "caveats": ["Our DFT code calculated the response to a field and the vibrations at Γ by perturbation theory in HSEsol, for the relaxed crystal. The force constants come from a coarser k-mesh than usual, and are corrected by the change that r²SCAN shows between the two. The field's k-mesh was a little too coarse. So the response is corrected by two thirds of the change that r²SCAN shows from that mesh to a converged one, since HSE06's electronic permittivity changed by about that share in our tests."]}, "values": {"electronic_permittivity": 4.72, "static_permittivity": 29.7, "refractive_index": 2.174, "birefringence": 0.08, "lowest_optical_vibration_at_Γ_in_cm⁻¹": 61, "highest_vibration_at_Γ_without_the_longitudinal_shift_in_cm⁻¹": 926, "highest_vibration_at_Γ_with_the_longitudinal_shift_in_cm⁻¹": 931}, "structure": {"origin_choice": 2, "cell": {"a": 5.409, "c": 11.934}, "sites": [["Pb", "4a", 0, 0.25, 0.125], ["Mo", "4b", 0, 0.25, 0.625], ["O", "16f", 0.1389, 0.0174, 0.7063]], "relaxed_in": "HSEsol", "starting_structure": "a measured one from the Crystallography Open Database"}, "notes_on_the_results": {"notes": ["Our DFT code calculated the response to a field and the vibrations at Γ by perturbation theory in HSEsol, for the relaxed crystal. The force constants come from a coarser k-mesh than usual, and are corrected by the change that r²SCAN shows between the two. The field's k-mesh was a little too coarse. So the response is corrected by two thirds of the change that r²SCAN shows from that mesh to a converged one, since HSE06's electronic permittivity changed by about that share in our tests. Uncorrected, its mean is 4.63.", "Electronic permittivity ε∞, with the ions held: 4.84 in the plane of a and b and 4.49 along c, with a mean of 4.72. Well below the gap and above the vibrations, the mean gives a refractive index of 2.174, and the birefringence is 0.080, with the lower index for a field along c.", "Born charges in e, as means over directions: Pb +3.94, Mo +5.16, O −2.27 (principal values −4.32, −1.62 and −0.88).", "Static permittivity, with the ions free and the cell held: 29.2 in the plane of a and b and 30.9 along c, with a mean of 29.7. Of the 25.0 that the ions add to the mean, 14.0 comes from the vibration at 80 cm⁻¹ (kinetic energy 36% O, 35% Pb and 29% Mo) and 7.85 from that at 67 cm⁻¹ (43% Pb, 35% Mo and 22% O). The polar vibrations' mean frequency, weighted by what each adds and taken over inverse squares, is 79 cm⁻¹.", "Optical vibrations at Γ, without the longitudinal shift, run from 61 to 926 cm⁻¹, and number 33. The lowest one's kinetic energy is 96% Pb, and the highest one's 100% O. With the field that a long polar wave brings, the highest frequency in any direction is 931 cm⁻¹, and that vibration's kinetic energy is 79% O and 21% Mo."]}, "run_times": {"this_calculation": ["Our DFT code, HSEsol DFPT Γ-point phonons with their ground state (12 atoms, 32 k-points): 8.4 min on 16 vCPUs (Intel Xeon).", "Our DFT code, r²SCAN DFPT Γ-point phonons with their ground state, 2 runs (12 atoms): 96 s (75 k-points) and 2.1 min (32 k-points) on 16 vCPUs (Intel Xeon).", "Our DFT code, HSEsol single point (12 atoms, 16 k-points): 13 s on 16 vCPUs (Intel Xeon).", "Our DFT code, HSEsol DFPT permittivity and Born charges with their ground state (12 atoms, 16 k-points): 5.2 min on 16 vCPUs (Intel Xeon).", "Our DFT code, r²SCAN DFPT permittivity and Born charges with their ground state (12 atoms, 16 k-points): 31 s on 4 vCPUs (AMD EPYC).", "Our DFT code, r²SCAN DFPT permittivity and Born charges with their ground state (12 atoms, 75 k-points, 144-point k-mesh for the field's response in a reduced basis): 2.6 min on 16 vCPUs (Intel Xeon).", "Together these used 5.4 vCPU-hours."]}}